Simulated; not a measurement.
{"material": "amorphous SiO₂/largely crystalline HfO₂ with an oxide layer of Ti", "family": "dipole layers between amorphous silica and largely crystalline hafnia", "design": {"dopant": "Ti", "codopant": null, "share": 50}, "added_cations_1e14_per_cm2": {"Ti": 7.26}, "method": "Learned potentials made this structure. NEP89 quenched the two films, and PET-MAD relaxed them, and then, with every mass set to 25 u, melted the middle of the stack at 5000 K, held it at 3200 K for 4.5 ps, cooled it to 1400 K in 9 ps and then to 100 K, and relaxed it. r²SCAN at 500 eV (PAW, Γ point, dipole correction) then relaxed it for up to 12 steps, towards 0.12 eV/Å. Atoms tagged 0 stayed where the potentials put them, and those tagged 2 moved as one body. The undoped stacks' and crystalline oxides' values were calculated beforehand in the DFT code, with the same PAW files. A threshold shift is the vacuum step of a blank, which is the same stack with a layer of HfO₂, less this stack's.", "check_against_measurements": "This method missed its check: for six elements, differences between mean shifts were 0.32 V off, where 0.25 was allowed and predicting no change gives 0.44. That supports a large change's direction, and not its size. The other quantities are unchecked. Measured with Ti alone, in other stacks: about +0.25 V for 1 nm of its oxide (Maeng et al., Applied Physics Letters 96, 082905, 2010).", "limits": "There is no silicon channel, gate metal or fixed charge, and the layer was put at the interface by hand. The potentials have no explicit long-range electrostatics. PET-MAD's energies favour large dipoles more than r²SCAN's do, so it probably exaggerates differences between layers. The slab's free faces can set its gap. The melt's height is fixed by an assumed volume for each oxide, which the added thickness mostly repeats.", "note": "This is one small glass. Its step scatters from glass to glass by 0.6 to 1.2 V, depending on the layer, so only the mean of many is a prediction. A state's shares are as the DFT code divides it among the atoms, and another division would give other shares.", "zero_of_the_shifts": "The blank only adds HfO₂ to HfO₂, which should shift nothing, yet its vacuum step lies 0.26 ± 0.05 V from that of the stack with no layer, for an unknown cause. So the zero of these shifts is unsure by about that much, and those from the blank were mostly more negative than the measured ones. This layer's mean shift is negative from the blank and positive from the stack with no layer, so the calculation doesn't show which way it moves a threshold.", "threshold_shift_of_all_cells_V": {"mean": -0.029, "standard_error": 0.062, "cells": 127, "mean_from_the_stack_with_no_layer": 0.234}, "r2SCAN": {"vacuum_step_hafnia_less_silica_eV": -2.023, "slab_gap_eV": 3.292, "highest_filled_state_shares": {"O": 0.95, "Si": 0.03, "Hf": 0.01, "Ti": 0.01}, "lowest_empty_state_shares": {"O": 0.21, "Si": 0.0, "Hf": 0.04, "Ti": 0.75}, "threshold_shift_V": 0.43, "largest_force_left_eV_per_angstrom": 0.105, "dopants": {"Ti": {"effective_coordination_number": 4.55, "oxygen_bond_angstrom": 1.886, "share_of_its_oxygens_on_Si": 0.31, "share_of_its_oxygens_on_Hf": 0.71}}, "Si_O_Si_bridges": 40, "oxygens_on_one_Si": 16, "O_O_bonds": 0}, "structure_from_the_learned_potentials": {"cell_angstrom": [10.5, 10.5, 29.0], "elements": "O O O Si O Si O Si O O O Si Si O Si O Si O O Si O O O Si Si O O O Si Si O Si O Si O Si O Si O Si O O Si O Si O O O O Si O O O O O O O O O O Si O Si O Si O O O O O Si O O O O O Hf O Hf Hf Hf Hf O O O O Hf O O Hf O O Hf O O Hf O O Hf O O O Hf O O O O Hf O Hf Hf O O O Hf O Hf O Hf O Hf O O Hf O O O O O O O O O O Hf Hf O Hf O Hf O O Hf O Ti O O Ti O O O O O O O O Ti Ti O O O O Ti Ti O Ti O Ti", "tags": "000101100101110000010110110111000110101010011011010010101100001101010001111121112211212122222212221121112121221222111212111222212112112122122112111111111111111111111111", "positions_angstrom": [[5.747, 2.725, 7.666], [1.735, 3.892, 5.697], [0.318, 4.396, 7.844], [6.109, 3.274, 9.132], [6.294, 5.914, 7.526], [3.788, 4.416, 10.627], [0.019, 4.387, 10.423], [0.259, 4.372, 6.216], [9.318, 0.576, 5.436], [5.844, 0.129, 19.582], [5.131, 6.697, 5.43], [1.312, 7.711, 12.183], [0.972, 4.928, 9.228], [9.689, 0.677, 10.015], [8.843, 1.992, 6.096], [10.344, 5.91, 5.813], [7.461, 5.685, 8.628], [9.013, 8.357, 6.076], [1.593, 8.544, 7.8], [6.729, 8.046, 10.567], [6.5, 4.325, 5.475], [5.717, 8.932, 9.663], [5.216, 0.437, 12.177], [5.953, 2.95, 6.077], [1.605, 7.993, 9.347], [3.119, 8.293, 9.853], [3.918, 0.04, 8.662], [9.397, 4.583, 12.785], [6.271, 1.598, 11.703], [4.285, 8.968, 8.966], [9.634, 3.344, 5.606], [9.035, 6.769, 6.278], [1.346, 0.962, 8.468], [0.293, 4.649, 12.008], [3.646, 2.99, 11.4], [6.416, 5.857, 5.897], [0.841, 8.409, 10.753], [2.049, 9.017, 6.317], [6.072, 2.054, 10.157], [10.226, 0.905, 8.499], [7.155, 6.61, 9.924], [4.352, 7.884, 7.769], [3.193, 3.701, 6.425], [1.057, 6.517, 9.082], [0.46, 5.068, 16.254], [0.735, 9.336, 5.46], [2.922, 7.876, 12.39], [0.983, 6.12, 12.1], [9.304, 1.963, 7.665], [4.563, 0.283, 13.671], [8.743, 6.346, 7.85], [9.842, 10.011, 7.772], [7.422, 2.769, 18.086], [4.4, 3.028, 5.512], [8.033, 9.005, 10.634], [3.531, 5.275, 6.906], [5.05, 4.389, 9.634], [2.483, 4.535, 9.675], [7.236, 1.981, 5.761], [2.794, 10.474, 6.425], [9.833, 9.723, 6.172], [7.792, 6.409, 5.322], [8.766, 10.388, 11.105], [3.119, 1.056, 13.593], [3.943, 6.858, 6.533], [7.728, 0.95, 11.693], [7.516, 4.09, 8.945], [0.709, 8.335, 13.53], [2.828, 7.73, 5.719], [3.059, 2.506, 7.548], [2.815, 0.906, 7.777], [8.515, 7.325, 13.698], [0.265, 0.058, 17.991], [3.776, 2.668, 18.199], [9.537, 4.22, 16.169], [0.193, 8.131, 18.125], [0.433, 5.569, 23.247], [2.235, 7.952, 19.788], [9.068, 4.048, 18.246], [0.404, 1.425, 19.546], [2.184, 8.234, 22.143], [7.432, 5.57, 23.247], [7.691, 2.18, 15.294], [8.69, 9.764, 15.167], [7.434, 6.822, 21.664], [5.692, 2.644, 19.985], [9.182, 8.233, 22.146], [5.603, 7.958, 19.99], [7.431, 4.098, 21.86], [5.68, 2.982, 22.15], [0.432, 9.348, 21.86], [9.181, 4.422, 23.675], [7.434, 0.318, 23.253], [7.43, 1.572, 21.672], [3.908, 10.094, 18.279], [0.433, 0.317, 23.254], [5.687, 9.67, 23.675], [2.182, 4.42, 23.677], [3.956, 6.563, 19.452], [2.17, 2.74, 20.063], [7.435, 9.351, 21.856], [2.591, 8.862, 16.33], [7.417, 6.639, 19.516], [7.378, 5.266, 17.974], [5.677, 1.614, 23.626], [4.498, 7.634, 17.749], [2.181, 6.862, 23.615], [0.393, 6.662, 19.524], [5.682, 6.865, 23.617], [3.931, 5.57, 23.246], [5.706, 3.938, 18.32], [3.929, 4.097, 21.857], [9.18, 9.669, 23.678], [9.184, 1.612, 23.626], [3.848, 4.893, 15.758], [9.198, 7.983, 20.051], [7.246, 0.328, 15.865], [2.18, 1.61, 23.628], [8.823, 5.491, 14.377], [5.68, 4.424, 23.672], [3.955, 1.196, 19.568], [5.545, 1.016, 14.757], [5.392, 3.74, 16.271], [2.18, 2.98, 22.152], [0.432, 6.821, 21.662], [3.933, 6.822, 21.662], [2.185, 9.668, 23.673], [9.186, 5.473, 19.723], [9.185, 6.863, 23.619], [9.178, 0.116, 19.925], [2.165, 5.377, 19.676], [0.432, 1.57, 21.67], [5.626, 5.429, 19.753], [4.45, 9.218, 14.132], [9.18, 2.982, 22.151], [1.927, 9.359, 18.226], [3.929, 1.571, 21.67], [5.685, 8.234, 22.143], [3.853, 5.124, 17.86], [3.935, 0.317, 23.253], [3.937, 9.35, 21.859], [9.169, 2.711, 19.958], [7.488, 1.353, 19.536], [0.432, 4.097, 21.86], [5.643, 9.12, 18.378], [5.906, 7.705, 11.952], [6.993, 4.795, 14.511], [9.484, 8.831, 13.804], [1.264, 3.537, 12.706], [6.234, 2.811, 12.755], [2.088, 0.265, 19.759], [3.891, 3.743, 14.151], [9.569, 9.956, 12.42], [4.051, 5.57, 11.768], [1.935, 4.346, 16.216], [7.504, 8.254, 18.268], [6.338, 3.106, 14.589], [4.417, 7.054, 12.778], [0.374, 5.487, 17.833], [7.888, 0.194, 17.787], [0.187, 6.138, 15.121], [5.765, 9.416, 16.472], [2.234, 3.854, 18.541], [4.21, 8.423, 15.833], [0.554, 2.97, 18.199], [9.191, 9.336, 18.576], [4.23, 6.679, 14.824], [2.886, 2.772, 13.01]]}, "structure_after_r2SCAN": {"cell_angstrom": [10.5, 10.5, 29.0], "elements": "O O O Si O Si O Si O O O Si Si O Si O Si O O Si O O O Si Si O O O Si Si O Si O Si O Si O Si O Si O O Si O Si O O O O Si O O O O O O O O O O Si O Si O Si O O O O O Si O O O O O Hf O Hf Hf Hf Hf O O O O Hf O O Hf O O Hf O O Hf O O Hf O O O Hf O O O O Hf O Hf Hf O O O Hf O Hf O Hf O Hf O O Hf O O O O O O O O O O Hf Hf O Hf O Hf O O Hf O Ti O O Ti O O O O O O O O Ti Ti O O O O Ti Ti O Ti O Ti", "tags": "000101100101110000010110110111000110101010011011010010101100001101010001111121112211212122222212221121112121221222111212111222212112112122122112111111111111111111111111", "positions_angstrom": [[5.747, 2.725, 7.666], [1.735, 3.892, 5.697], [0.318, 4.396, 7.844], [6.113, 3.276, 9.122], [6.294, 5.914, 7.526], [3.771, 4.442, 10.586], [0.039, 4.406, 10.42], [0.259, 4.372, 6.216], [9.318, 0.576, 5.436], [5.739, 0.295, 19.486], [5.131, 6.697, 5.43], [1.322, 7.762, 12.17], [0.964, 4.957, 9.212], [9.674, 0.694, 10.01], [8.843, 1.992, 6.096], [10.344, 5.91, 5.813], [7.461, 5.685, 8.628], [9.013, 8.357, 6.076], [1.593, 8.544, 7.8], [6.738, 8.061, 10.56], [6.5, 4.325, 5.475], [5.722, 8.932, 9.652], [5.18, 0.493, 12.132], [5.953, 2.95, 6.077], [1.6, 8.007, 9.344], [3.121, 8.282, 9.843], [3.918, 0.04, 8.662], [9.326, 4.726, 12.711], [6.26, 1.625, 11.668], [4.287, 8.968, 8.96], [9.634, 3.344, 5.606], [9.035, 6.769, 6.278], [1.346, 0.962, 8.468], [0.261, 4.724, 11.997], [3.571, 3.024, 11.366], [6.416, 5.857, 5.897], [0.843, 8.456, 10.745], [2.049, 9.017, 6.317], [6.087, 2.034, 10.115], [10.226, 0.905, 8.499], [7.167, 6.623, 9.923], [4.352, 7.884, 7.769], [3.193, 3.701, 6.425], [1.007, 6.546, 9.092], [0.363, 5.189, 16.153], [0.735, 9.336, 5.46], [2.936, 7.926, 12.371], [1.0, 6.17, 12.094], [9.304, 1.963, 7.665], [4.505, 0.366, 13.611], [8.743, 6.346, 7.85], [9.842, 10.011, 7.772], [7.323, 2.944, 17.982], [4.4, 3.028, 5.512], [8.036, 9.029, 10.65], [3.531, 5.275, 6.906], [5.059, 4.385, 9.634], [2.494, 4.591, 9.613], [7.236, 1.981, 5.761], [2.794, 10.474, 6.425], [9.833, 9.723, 6.172], [7.792, 6.409, 5.322], [8.76, 10.418, 11.111], [3.044, 1.092, 13.537], [3.943, 6.858, 6.533], [7.712, 0.962, 11.722], [7.516, 4.09, 8.945], [0.735, 8.398, 13.517], [2.828, 7.73, 5.719], [3.059, 2.506, 7.548], [2.815, 0.906, 7.777], [8.472, 7.471, 13.624], [0.169, 0.223, 17.873], [3.663, 2.838, 18.064], [9.437, 4.352, 16.07], [0.098, 8.295, 18.006], [0.329, 5.719, 23.125], [2.139, 8.102, 19.655], [8.968, 4.208, 18.146], [0.31, 1.579, 19.422], [2.08, 8.383, 22.02], [7.328, 5.72, 23.125], [7.64, 2.291, 15.206], [8.672, 9.854, 15.164], [7.33, 6.972, 21.542], [5.58, 2.806, 19.86], [9.078, 8.383, 22.023], [5.498, 8.121, 19.876], [7.327, 4.248, 21.738], [5.576, 3.132, 22.027], [0.328, 9.498, 21.738], [9.077, 4.572, 23.552], [7.33, 0.467, 23.131], [7.326, 1.721, 21.55], [3.812, 10.282, 18.163], [0.329, 0.466, 23.132], [5.583, 9.82, 23.553], [2.078, 4.57, 23.555], [3.856, 6.714, 19.341], [2.082, 2.881, 19.942], [7.331, 9.5, 21.734], [2.516, 9.025, 16.212], [7.321, 6.807, 19.398], [7.286, 5.446, 17.857], [5.573, 1.764, 23.504], [4.382, 7.808, 17.664], [2.077, 7.012, 23.493], [0.295, 6.822, 19.401], [5.578, 7.015, 23.495], [3.827, 5.719, 23.123], [5.616, 4.11, 18.208], [3.825, 4.246, 21.735], [9.076, 9.818, 23.556], [9.08, 1.762, 23.504], [3.759, 4.975, 15.648], [9.106, 8.137, 19.928], [7.193, 0.431, 15.76], [2.076, 1.76, 23.506], [8.732, 5.626, 14.288], [5.576, 4.574, 23.549], [3.843, 1.374, 19.449], [5.472, 1.13, 14.689], [5.325, 3.874, 16.172], [2.076, 3.129, 22.03], [0.328, 6.971, 21.54], [3.829, 6.972, 21.54], [2.081, 9.817, 23.551], [9.09, 5.631, 19.615], [9.081, 7.013, 23.497], [9.076, 0.271, 19.813], [2.064, 5.521, 19.558], [0.328, 1.719, 21.548], [5.534, 5.597, 19.641], [4.423, 9.309, 14.075], [9.076, 3.131, 22.029], [1.83, 9.522, 18.096], [3.825, 1.72, 21.548], [5.581, 8.383, 22.021], [3.768, 5.291, 17.744], [3.831, 0.467, 23.131], [3.833, 9.499, 21.737], [9.067, 2.863, 19.84], [7.381, 1.517, 19.42], [0.328, 4.246, 21.738], [5.526, 9.299, 18.286], [5.916, 7.733, 11.948], [6.902, 4.916, 14.387], [9.512, 8.915, 13.812], [1.171, 3.596, 12.742], [6.199, 2.879, 12.671], [1.988, 0.41, 19.637], [3.815, 3.813, 14.063], [9.595, 10.028, 12.421], [4.03, 5.6, 11.717], [1.837, 4.466, 16.14], [7.405, 8.436, 18.178], [6.287, 3.209, 14.499], [4.414, 7.063, 12.73], [0.267, 5.651, 17.716], [7.778, 0.376, 17.682], [0.096, 6.266, 15.025], [5.685, 9.535, 16.386], [2.142, 4.018, 18.411], [4.131, 8.526, 15.749], [0.452, 3.134, 18.097], [9.092, 9.498, 18.462], [4.185, 6.762, 14.774], [2.793, 2.809, 12.963]]}, "run_times": ["melt and quench of 2 cells with the learned potential PET-MAD, 64 runs (168 atoms): 2,288 to 5,323 s each on 4 vCPUs (AMD EPYC, Intel Xeon).", "r²SCAN relaxation, 128 runs (168 atoms): 71 to 881 s each on 16 vCPUs (AMD EPYC, Intel Xeon).", "HSE06 single point, 4 runs (168 atoms): 429 to 846 s each on 16 vCPUs (AMD EPYC, Intel Xeon)."]}